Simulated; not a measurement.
{"formula": "La2Ag3Zn", "space_group": "Pmm2", "property": "plasma frequency and Fermi velocity", "method": {"name": "r²SCAN", "program": "The DFT code and BoltzTraP2 26.3.1", "known_error": "In our tests on 28 metals, its plasma frequencies missed the measured ones by 13% in the median and were mostly too high, most of all in the magnets Fe and FeSn, at 1.7 and 2.6 times the measured."}, "notes": ["BoltzTraP2 interpolated the bands from 612 irreducible k-points. The sums over the Fermi surface are at 300 K, without spin–orbit coupling. The plasma frequency is Drude's, unscreened. All electrons are taken to have one mean free path λ, which isn't calculated. Correlations that make electrons heavier are left out."], "values": {"plasma_frequency_eV": 3.85, "rms_fermi_velocity_1e5_m_per_s": 4.55, "resistivity_times_mean_free_path_1e-16_ohm_m2": 16.8, "lowest_plasma_frequency_eV": 3.56, "highest_plasma_frequency_eV": 4.34, "resistivity_times_mean_free_path_along_best_axis_1e-16_ohm_m2": 13.9, "resistivity_times_mean_free_path_along_worst_axis_1e-16_ohm_m2": 19.3}, "structure": {"cell": {"a": 3.74, "b": 4.734, "c": 8.207}, "sites": [["La", "1a", 0, 0, 0], ["La", "1b", 0, 0.5, 0.493], ["Ag", "1c", 0.5, 0, 0.3205], ["Ag", "1c", 0.5, 0, 0.6608], ["Ag", "1d", 0.5, 0.5, 0.8409], ["Zn", "1d", 0.5, 0.5, 0.1674]], "relaxed_in": "r²SCAN", "starting_structure": "a calculated one from the Open Quantum Materials Database"}, "ground_state": {"method": "r²SCAN", "program": "dft", "energy_above_hull_meV_per_atom": 2, "magnetic_order": "none"}, "notes_on_the_results": {"notes": ["The plasma frequency is 4.34 eV along c, 3.59 along b and 3.56 along a, with a root mean square of 3.85. On their own k-mesh, these sums have 0.66 states per eV and atom at the Fermi level.", "The resistivity times λ is 13.9 × 10⁻¹⁶ Ω m² along c, 18.5 along b and 19.3 along a, with a harmonic mean of 16.8."]}, "run_times": {"this_property": ["r²SCAN single point with band energies (6 atoms, 320 k-points, bands at 100 k-points): 23 s on 4 vCPUs (AMD EPYC).", "r²SCAN single point with band energies, 4 runs (6 atoms, 320 k-points): from 13 s (bands at 245 k-points) to 21 s (bands at 612 k-points) on 16 vCPUs (AMD EPYC), summing to 72 s.", "BoltzTraP2, band interpolation and Boltzmann transport, 3 runs (6 atoms, 6 bands): from 5 s (100 irreducible k-points) to 6 s (612 irreducible k-points) on 4 vCPUs (AMD EPYC), summing to 17 s.", "Together these used 22 vCPU-minutes."]}}